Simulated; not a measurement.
{"material": "amorphous SiO₂/largely crystalline HfO₂ with an oxide layer of 75% Ge and 25% Al", "family": "dipole layers between amorphous silica and largely crystalline hafnia", "design": {"dopant": "Ge", "codopant": "Al", "share": 25}, "added_cations_1e14_per_cm2": {"Al": 1.81, "Ge": 5.44}, "method": "Learned potentials made this structure. NEP89 quenched the two films, and PET-MAD relaxed them, and then, with every mass set to 25 u, melted the middle of the stack at 5000 K, held it at 3200 K for 4.5 ps, cooled it to 1400 K in 9 ps and then to 100 K, and relaxed it. r²SCAN at 500 eV (PAW, Γ point, dipole correction) then relaxed it for up to 12 steps, towards 0.12 eV/Å. Atoms tagged 0 stayed where the potentials put them, and those tagged 2 moved as one body. The undoped stacks' and crystalline oxides' values were calculated beforehand in the DFT code, with the same PAW files. A threshold shift is the vacuum step of a blank, which is the same stack with a layer of HfO₂, less this stack's.", "check_against_measurements": "This method missed its check: for six elements, differences between mean shifts were 0.32 V off, where 0.25 was allowed and predicting no change gives 0.44. That supports a large change's direction, and not its size. The other quantities are unchecked. Measured with Al alone, in other stacks: +40 mV for each 10¹⁴/cm² (Suarez-Segovia et al., IEEE Electron Device Letters), and +0.12 V for 0.56 nm of its oxide (Zheng et al., IEEE Transactions on Electron Devices, 2022). No measured shift was compared for Ge.", "limits": "There is no silicon channel, gate metal or fixed charge, and the layer was put at the interface by hand. The potentials have no explicit long-range electrostatics. PET-MAD's energies favour large dipoles more than r²SCAN's do, so it probably exaggerates differences between layers. The slab's free faces can set its gap. The melt's height is fixed by an assumed volume for each oxide, which the added thickness mostly repeats.", "note": "This is one small glass. Its step scatters from glass to glass by 0.6 to 1.2 V, depending on the layer, so only the mean of many is a prediction. A state's shares are as the DFT code divides it among the atoms, and another division would give other shares.", "zero_of_the_shifts": "The blank only adds HfO₂ to HfO₂, which should shift nothing, yet its vacuum step lies 0.26 ± 0.05 V from that of the stack with no layer, for an unknown cause. So the zero of these shifts is unsure by about that much, and those from the blank were mostly more negative than the measured ones.", "threshold_shift_of_all_cells_V": {"mean": 0.017, "standard_error": 0.077, "cells": 126, "mean_from_the_stack_with_no_layer": 0.277}, "r2SCAN": {"vacuum_step_hafnia_less_silica_eV": -1.766, "slab_gap_eV": 4.032, "highest_filled_state_shares": {"O": 0.96, "Si": 0.02, "Hf": 0.0, "Ge": 0.0, "Al": 0.02}, "lowest_empty_state_shares": {"O": 0.58, "Si": 0.02, "Hf": 0.13, "Ge": 0.26, "Al": 0.01}, "threshold_shift_V": 0.241, "largest_force_left_eV_per_angstrom": 0.046, "dopants": {"Al": {"effective_coordination_number": 3.89, "oxygen_bond_angstrom": 1.775, "share_of_its_oxygens_on_Si": 0.38, "share_of_its_oxygens_on_Hf": 0.38}, "Ge": {"effective_coordination_number": 4.01, "oxygen_bond_angstrom": 1.761, "share_of_its_oxygens_on_Si": 0.33, "share_of_its_oxygens_on_Hf": 0.43}}, "Si_O_Si_bridges": 43, "oxygens_on_one_Si": 10, "O_O_bonds": 0}, "structure_from_the_learned_potentials": {"cell_angstrom": [10.5, 10.5, 29.0], "elements": "O Si Si O O O Si O O O O Si O Si Si O Si Si O O O Si Si O O O O O O O O O Si O O O Si Si O O O Si O O O O Si O Si O Si O O O O Si O O Si Si O O Si Si O O Si O Si O O O Hf O O Hf O O Hf O O O Hf Hf Hf O O Hf O O Hf O O Hf O O O Hf O O O O O O Hf Hf O O O O O O O O O O O Hf Hf O O O O O O Hf Hf O O Hf O O Hf Hf Hf O O O O Hf O Hf Hf Hf Ge O O O O Al Al O Ge O Ge O Ge O Ge O O O Ge O O O O", "tags": "11011110011110101111101110110111100101000000001100000110011111001001000012212211222112212211122211111112211121121222122111212212221122222111122111111111111111111111111", "positions_angstrom": [[1.394, 2.231, 9.421], [1.94, 8.493, 9.494], [0.545, 3.571, 8.923], [8.44, 2.893, 14.084], [0.3, 4.414, 10.324], [8.749, 0.695, 17.788], [1.286, 0.866, 10.332], [4.433, 6.752, 5.336], [5.133, 9.379, 5.832], [8.876, 8.853, 10.595], [4.815, 5.443, 9.542], [10.187, 4.911, 11.776], [6.222, 3.327, 12.359], [8.955, 9.348, 6.972], [5.262, 9.492, 12.095], [5.259, 4.156, 5.392], [1.25, 0.467, 13.281], [9.788, 7.541, 10.673], [2.397, 0.874, 14.317], [2.209, 10.081, 9.829], [8.782, 4.157, 11.924], [8.358, 6.497, 8.226], [4.593, 8.386, 14.681], [6.935, 5.942, 12.474], [5.694, 1.68, 10.417], [4.256, 7.725, 7.773], [9.097, 6.52, 9.626], [0.62, 4.691, 13.114], [6.817, 6.023, 8.15], [10.277, 1.202, 13.419], [9.925, 6.526, 11.92], [6.694, 8.754, 12.256], [5.863, 0.286, 9.572], [9.848, 2.943, 7.948], [9.446, 10.3, 8.186], [4.226, 8.656, 13.066], [4.066, 5.213, 5.77], [8.7, 1.374, 13.59], [5.896, 3.523, 7.802], [5.955, 1.586, 5.877], [10.474, 4.151, 5.659], [6.244, 3.152, 6.256], [1.408, 8.662, 8.009], [2.59, 8.597, 5.769], [10.284, 9.016, 6.047], [8.441, 7.936, 7.546], [7.204, 4.497, 11.767], [7.742, 1.198, 12.291], [6.064, 0.06, 6.49], [7.864, 3.404, 6.07], [1.165, 8.214, 6.476], [2.559, 4.74, 5.322], [1.379, 4.453, 7.825], [7.464, 0.168, 9.642], [0.851, 9.386, 13.359], [1.242, 4.994, 6.274], [0.971, 6.608, 6.305], [2.811, 7.083, 9.566], [6.206, 1.738, 11.99], [8.998, 10.247, 9.753], [5.084, 9.629, 10.461], [7.035, 4.37, 10.142], [9.262, 3.897, 6.734], [3.867, 6.323, 8.563], [1.796, 1.042, 11.847], [5.434, 0.229, 7.99], [4.122, 8.143, 6.175], [0.768, 8.065, 10.484], [6.134, 4.733, 8.863], [9.126, 5.378, 7.376], [7.634, 10.082, 6.333], [3.843, 5.244, 7.369], [3.605, 2.224, 18.411], [5.41, 7.609, 21.861], [5.408, 10.332, 21.668], [0.221, 2.115, 18.091], [8.909, 7.608, 21.86], [7.161, 5.122, 23.622], [0.233, 7.758, 17.441], [7.006, 3.825, 19.765], [8.912, 10.332, 21.668], [0.159, 2.682, 23.672], [8.909, 3.83, 23.249], [8.801, 5.131, 19.548], [7.141, 2.342, 18.474], [3.658, 5.123, 23.623], [8.907, 2.358, 21.86], [3.45, 7.602, 18.155], [3.658, 7.931, 23.675], [7.159, 2.681, 23.678], [8.846, 10.15, 19.652], [0.088, 0.979, 19.937], [5.384, 3.365, 17.826], [8.911, 9.079, 23.251], [0.16, 7.931, 23.674], [0.16, 10.373, 23.625], [0.586, 7.059, 15.247], [2.063, 5.068, 19.502], [7.396, 3.106, 16.514], [7.216, 9.013, 19.654], [7.149, 6.358, 20.031], [10.421, 8.975, 19.119], [5.281, 8.422, 18.102], [0.158, 5.123, 23.623], [1.91, 3.829, 23.249], [7.152, 7.51, 18.159], [3.705, 6.364, 19.932], [7.781, 8.842, 16.837], [7.159, 10.372, 23.625], [3.58, 0.917, 20.014], [3.75, 3.759, 19.74], [8.911, 5.082, 21.665], [1.63, 3.464, 18.386], [1.91, 10.332, 21.668], [5.41, 5.083, 21.667], [5.41, 2.358, 21.862], [7.352, 1.068, 20.057], [5.41, 3.829, 23.25], [7.159, 6.494, 22.149], [3.492, 8.944, 19.745], [9.102, 6.667, 18.134], [0.167, 5.688, 20.091], [1.91, 2.357, 21.86], [10.196, 2.21, 16.201], [3.66, 2.682, 23.675], [3.659, 1.242, 22.151], [5.388, 4.997, 19.303], [7.16, 7.931, 23.677], [1.908, 5.083, 21.666], [1.91, 9.079, 23.25], [9.176, 3.342, 18.635], [5.474, 0.962, 18.282], [0.158, 6.493, 22.148], [5.41, 9.079, 23.251], [0.158, 1.243, 22.15], [1.909, 7.609, 21.858], [3.659, 10.373, 23.626], [10.221, 9.317, 15.991], [3.792, 5.535, 17.637], [1.827, 10.083, 19.454], [1.988, 8.881, 17.7], [7.158, 1.243, 22.151], [3.659, 6.494, 22.149], [5.31, 9.955, 19.556], [7.187, 7.476, 13.342], [3.673, 7.296, 15.61], [4.454, 9.78, 15.435], [5.551, 1.834, 14.764], [8.167, 0.356, 14.785], [10.331, 8.436, 14.361], [3.981, 0.937, 15.034], [6.346, 5.82, 17.721], [0.652, 5.344, 14.755], [10.171, 0.595, 10.449], [3.694, 5.515, 15.874], [9.714, 4.875, 15.672], [8.69, 10.17, 16.267], [8.751, 7.858, 13.938], [5.414, 3.076, 15.955], [1.566, 6.46, 18.076], [3.754, 2.212, 16.369], [6.031, 7.6, 14.669], [8.947, 3.306, 15.667], [5.038, 4.638, 15.219], [5.257, 0.547, 12.644], [2.196, 4.789, 15.346], [1.925, 0.961, 18.03]]}, "structure_after_r2SCAN": {"cell_angstrom": [10.5, 10.5, 29.0], "elements": "O Si Si O O O Si O O O O Si O Si Si O Si Si O O O Si Si O O O O O O O O O Si O O O Si Si O O O Si O O O O Si O Si O Si O O O O Si O O Si Si O O Si Si O O Si O Si O O O Hf O O Hf O O Hf O O O Hf Hf Hf O O Hf O O Hf O O Hf O O O Hf O O O O O O Hf Hf O O O O O O O O O O O Hf Hf O O O O O O Hf Hf O O Hf O O Hf Hf Hf O O O O Hf O Hf Hf Hf Ge O O O O Al Al O Ge O Ge O Ge O Ge O O O Ge O O O O", "tags": "11011110011110101111101110110111100101000000001100000110011111001001000012212211222112212211122211111112211121121222122111212212221122222111122111111111111111111111111", "positions_angstrom": [[1.397, 2.24, 9.437], [1.92, 8.478, 9.498], [0.545, 3.571, 8.923], [8.3, 2.815, 14.019], [0.246, 4.415, 10.305], [8.587, 0.62, 17.692], [1.244, 0.87, 10.332], [4.433, 6.752, 5.336], [5.133, 9.379, 5.832], [8.887, 8.868, 10.625], [4.816, 5.448, 9.542], [10.116, 4.892, 11.748], [6.144, 3.27, 12.335], [8.955, 9.348, 6.972], [5.181, 9.437, 12.052], [5.259, 4.156, 5.392], [1.126, 0.392, 13.249], [9.763, 7.532, 10.686], [2.239, 0.766, 14.325], [2.157, 10.07, 9.854], [8.718, 4.137, 11.92], [8.358, 6.497, 8.226], [4.455, 8.312, 14.618], [6.835, 5.872, 12.485], [5.628, 1.639, 10.381], [4.256, 7.725, 7.773], [9.05, 6.524, 9.648], [0.552, 4.623, 13.066], [6.817, 6.023, 8.15], [10.149, 1.109, 13.394], [9.873, 6.512, 11.938], [6.604, 8.686, 12.228], [5.833, 0.243, 9.56], [9.848, 2.943, 7.948], [9.446, 10.3, 8.186], [4.125, 8.596, 13.001], [4.066, 5.213, 5.77], [8.575, 1.298, 13.536], [5.896, 3.523, 7.802], [5.955, 1.586, 5.877], [10.474, 4.151, 5.659], [6.244, 3.152, 6.256], [1.408, 8.662, 8.009], [2.59, 8.597, 5.769], [10.284, 9.016, 6.047], [8.441, 7.936, 7.546], [7.135, 4.444, 11.763], [7.647, 1.132, 12.222], [6.064, 0.06, 6.49], [7.864, 3.404, 6.07], [1.165, 8.214, 6.476], [2.559, 4.74, 5.322], [1.379, 4.453, 7.825], [7.432, 0.122, 9.63], [0.726, 9.307, 13.264], [1.242, 4.994, 6.274], [0.971, 6.608, 6.305], [2.816, 7.085, 9.568], [6.115, 1.686, 11.951], [8.975, 10.245, 9.748], [5.037, 9.579, 10.418], [7.009, 4.33, 10.14], [9.262, 3.897, 6.734], [3.867, 6.323, 8.563], [1.711, 1.028, 11.861], [5.434, 0.229, 7.99], [4.122, 8.143, 6.175], [0.752, 8.005, 10.47], [6.134, 4.733, 8.863], [9.126, 5.378, 7.376], [7.634, 10.082, 6.333], [3.843, 5.244, 7.369], [3.405, 2.139, 18.323], [5.215, 7.489, 21.755], [5.213, 10.212, 21.562], [0.038, 2.017, 18.005], [8.714, 7.488, 21.754], [6.966, 5.002, 23.516], [0.039, 7.658, 17.343], [6.826, 3.728, 19.668], [8.717, 10.212, 21.562], [-0.036, 2.561, 23.566], [8.714, 3.709, 23.143], [8.618, 5.033, 19.443], [6.96, 2.253, 18.377], [3.463, 5.003, 23.517], [8.712, 2.238, 21.754], [3.274, 7.517, 18.056], [3.463, 7.811, 23.569], [6.964, 2.561, 23.572], [8.651, 10.045, 19.541], [-0.107, 0.869, 19.842], [5.209, 3.274, 17.746], [8.716, 8.958, 23.145], [-0.035, 7.81, 23.568], [-0.035, 10.253, 23.519], [0.452, 6.986, 15.176], [1.875, 4.979, 19.394], [7.241, 3.071, 16.445], [7.028, 8.903, 19.562], [6.951, 6.253, 19.923], [10.229, 8.873, 19.025], [5.1, 8.355, 17.991], [-0.037, 5.003, 23.517], [1.715, 3.708, 23.143], [6.96, 7.414, 18.058], [3.515, 6.268, 19.838], [7.671, 8.769, 16.796], [6.964, 10.251, 23.519], [3.393, 0.814, 19.911], [3.567, 3.668, 19.643], [8.716, 4.962, 21.559], [1.443, 3.362, 18.319], [1.715, 10.211, 21.562], [5.215, 4.963, 21.56], [5.215, 2.238, 21.756], [7.156, 0.958, 19.952], [5.215, 3.709, 23.144], [6.964, 6.374, 22.043], [3.308, 8.848, 19.646], [8.908, 6.567, 18.04], [-0.023, 5.603, 19.989], [1.715, 2.237, 21.754], [10.03, 2.15, 16.119], [3.464, 2.562, 23.569], [3.464, 1.122, 22.045], [5.204, 4.905, 19.209], [6.965, 7.81, 23.57], [1.713, 4.962, 21.56], [1.714, 8.958, 23.144], [9.011, 3.254, 18.554], [5.292, 0.871, 18.179], [-0.037, 6.373, 22.042], [5.215, 8.959, 23.145], [-0.037, 1.122, 22.044], [1.714, 7.489, 21.752], [3.464, 10.252, 23.52], [10.094, 9.259, 15.905], [3.6, 5.44, 17.557], [1.632, 9.974, 19.347], [1.8, 8.779, 17.61], [6.963, 1.123, 22.045], [3.464, 6.374, 22.042], [5.126, 9.867, 19.449], [7.065, 7.414, 13.326], [3.52, 7.211, 15.521], [4.302, 9.691, 15.39], [5.403, 1.734, 14.736], [8.0, 0.283, 14.711], [10.217, 8.366, 14.282], [3.826, 0.846, 15.01], [6.13, 5.74, 17.619], [0.523, 5.272, 14.695], [10.122, 0.636, 10.434], [3.545, 5.434, 15.796], [9.567, 4.817, 15.586], [8.555, 10.09, 16.172], [8.61, 7.808, 13.947], [5.244, 3.004, 15.886], [1.375, 6.374, 17.983], [3.569, 2.152, 16.293], [5.893, 7.53, 14.639], [8.788, 3.252, 15.596], [4.882, 4.557, 15.134], [5.166, 0.491, 12.594], [2.047, 4.7, 15.302], [1.737, 0.859, 17.936]]}, "run_times": ["melt and quench of 2 cells with the learned potential PET-MAD, 64 runs (167 atoms): 1,915 to 5,042 s each on 4 vCPUs (AMD EPYC, Intel Xeon).", "r²SCAN relaxation, 128 runs (167 atoms): 102 to 1,306 s each on 16 vCPUs (AMD EPYC, Intel Xeon).", "HSE06 single point, 4 runs (167 atoms): 376 to 426 s each on 16 vCPUs (AMD EPYC)."]}